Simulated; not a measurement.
{"formula": "Ta4InGeC2", "space_group": "P-6m2", "property": "orbital make-up of the electronic states", "method": {"name": "r²SCAN, with Löwdin's projections of the states", "program": "our DFT code", "known_error": "In our tests on 61 crystals, our DFT code and VASP agreed within 0.05 eV on a centre and 1 point on a share nine times in ten, but another choice of orbitals often changes a share by 10 to 60% of itself, and typically moves a centre by 0.1 eV, or by 0.3 for an early metal's d and 0.7 for a metal's p."}, "notes": ["Our DFT code projects the states on free atoms' orbitals, made orthogonal by Löwdin's method, and our own script averages over energy, so counts and shares are approximate.", "A shell's centre is the mean energy of the middle 80% of its filled states, over all its element's atoms, and its marks are the means around their 10% and 90% points. Its count includes its share of the bonds, so a formally empty shell has one too.", "Energies are from the Fermi level, and states are counted down to −17 eV. A shell may have gaps between its marks, so its centre is a mean and needn't be a level. Weight in a distant band can pull a mark far out, and the centre too.", "Densities of states are of both spins, and are converged to about 5%, except beside narrow peaks and in dips. Those at the Fermi level are averaged over about 0.1 eV, so beside a steep edge they take in its tail.", "The rest of the states lies in shells that aren't named, such as most elements' outer s, or in no orbital, as between the atoms. Most metals' empty p shells aren't projected on, so their neighbours' counts and shares take in part of that weight.", "These states are calculated without spin–orbit coupling, which would split In 5p and Ta 5d."], "values": {"filled_shells": {"Ta 5d": {"electrons_per_atom": 3.9, "centre_eV": -3.62, "lower_mark_eV": null, "upper_mark_eV": -0.6}, "In 5s": {"electrons_per_atom": 1.1, "centre_eV": -6.34, "lower_mark_eV": -9.2, "upper_mark_eV": -3.1}, "In 5p": {"electrons_per_atom": 2.2, "centre_eV": -3.68, "lower_mark_eV": -8.0, "upper_mark_eV": -1.5}, "Ge 4s": {"electrons_per_atom": 1.3, "centre_eV": -9.39, "lower_mark_eV": -11.2, "upper_mark_eV": -5.4}, "Ge 4p": {"electrons_per_atom": 2.9, "centre_eV": -3.65, "lower_mark_eV": -7.5, "upper_mark_eV": -0.9}, "C 2p": {"electrons_per_atom": 3.3, "centre_eV": -5.29, "lower_mark_eV": -7.0, "upper_mark_eV": -3.6}}, "states_at_the_fermi_level_per_eV_per_atom": 0.36, "mean_states_per_eV_per_atom_in_ranges_from_the_fermi_level": {"−1.5 to 0 eV": 0.36, "−0.3 to 0 eV": 0.44, "0 to 0.3 eV": 0.37, "0 to 1.5 eV": 0.44}, "shares_at_the_fermi_level_percent": {"Ta 5d": 70, "Ge 4p": 12, "C 2p": 6, "In 5p": 5, "In 5s": 1, "Ge 4s": 1, "the rest": 4}, "states_at_the_fermi_level_per_eV_per_atom_of_its_element": {"Ta 5d": 0.51, "In 5s": 0.041, "In 5p": 0.16, "Ge 4s": 0.032, "Ge 4p": 0.35, "C 2p": 0.092}}, "structure": {"cell": {"a": 3.202, "c": 13.373}, "sites": [["Ta", "2g", 0, 0, 0.3539], ["Ta", "2h", "1/3", "2/3", 0.1779], ["In", "1a", 0, 0, 0], ["Ge", "1d", "1/3", "2/3", 0.5], ["C", "2i", "2/3", "1/3", 0.2649]], "relaxed_in": "r²SCAN", "starting_structure": "a calculated one from the Open Quantum Materials Database"}, "ground_state": {"method": "r²SCAN", "program": "our DFT code", "energy_above_hull_meV_per_atom": 46, "magnetic_order": "none"}, "notes_on_the_results": {"notes": ["Part of Ta 5d lies far down, among the s bands, which pull its lower mark down to −8.8 eV, so that isn't given as a value.", "Within 1.5 eV of the Fermi level the density of states, per eV and atom and averaged over about 0.1 eV, is highest (0.60) at +1.15 eV. Within 1.5 eV of the Fermi level it is lowest (0.23) at −0.80 eV."]}, "run_times": {"this_property": ["Our DFT code, r²SCAN single point with density of states (8 atoms, 507 k-points, 2,880-point k-mesh for the density of states): 53 s on 4 vCPUs (AMD EPYC)."]}}